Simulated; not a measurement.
{"formula": "ZrNiIr", "space_group": "P6_3/mmc", "property": "electric field gradients and quadrupole couplings", "method": {"name": "r²SCAN", "program": "our DFT code", "known_error": "These runs use's own PAW data, which differ from the ground state's."}, "notes": ["The gradients are for atoms at rest. Vzz is the tensor's principal value of largest size. A coupling is the size of eQVzz/h, for the isotope's tabulated quadrupole moment Q (Stone, IAEA, INDC(NDS)-0833, 2021).", "Spin–orbit coupling is left out, which can move the gradients at and beside Ir. In our tests it moved some heavy elements' by next to nothing, and Bi's in Bi₂Se₃ by over half."], "caution": "Some of these results are doubtful; see the notes after them.", "structure": {"cell": {"a": 4.354, "c": 5.468}, "sites": [["Zr", "2c", "1/3", "2/3", 0.25], ["Ni", "2d", "1/3", "2/3", 0.75], ["Ir", "2a", 0, 0, 0]], "relaxed_in": "r²SCAN", "starting_structure": "a calculated one from the Open Quantum Materials Database"}, "values": {"sites": {"Zr": {"Vzz_1e21_V_per_m2": 3.5, "asymmetry": 0.0, "isotope": "91Zr", "quadrupole_coupling_size_MHz": 14.9, "highest_NQR_line_MHz": 4.47}, "Ni": {"Vzz_1e21_V_per_m2": 3.24, "asymmetry": 0.0, "isotope": "61Ni", "quadrupole_coupling_size_MHz": 12.7, "highest_NQR_line_MHz": 6.35}, "Ir": {"Vzz_1e21_V_per_m2": -23.1, "asymmetry": 0.0, "Vzz_axis": "along c (towards a neighbouring Ir)", "isotope": "191Ir", "quadrupole_coupling_size_MHz": 457, "highest_NQR_line_MHz": 228}}}, "ground_state": {"method": "r²SCAN", "program": "our DFT code", "energy_above_hull_meV_per_atom": 0, "magnetic_order": "none"}, "notes_on_the_results": {"notes": ["By Löwdin's projections in our DFT code, Ir's d orbitals hold 8.02 electrons, and dxy + dx²−y² − (dxz + dyz)/2 − dz² is +0.02, with z along the axis of Vzz. These counts move charge from anions to cations, so they compare only between sites with like neighbours, and to about 0.03 electron. A positive imbalance makes Vzz more positive, but uneven p orbitals, which aren't counted, often outweigh it.", "The gradient at Ir is less sure than the known error says.", "The gradient at Ni is less sure than the known error says. In our repeats of gradients over 0.3 × 10²¹ V/m² that passed our other checks, our DFT code's and VASP's sizes differed by over a quarter at 17 of 48 sites of Ni, against 4% of the sites of most other elements.", "At Zr and Ni, a coarser mesh of k-points may change the gradient by up to a quarter, or by 0.04 × 10²¹ V/m² where it is small."]}, "run_times": {"this_property": ["Our DFT code, r²SCAN single point with electric field gradients (6 atoms, 5,415 k-points): 60 s on 4 vCPUs (Intel Xeon).", "Our DFT code, r²SCAN single point with electric field gradients on a coarser k-mesh as a check (6 atoms, 2,700 k-points): 41 s on 4 vCPUs (Intel Xeon).", "Our DFT code, r²SCAN single point (6 atoms, 1,296 k-points): 16 s on 4 vCPUs (AMD EPYC).", "Together these used 7.8 vCPU-minutes."]}}